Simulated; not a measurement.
{"formula": "RbCdScCl6", "space_group": "P-31c", "property": "relaxed structure and formation energy", "method": {"name": "r²SCAN+rVV10", "program": "dft"}, "notes": ["A learned potential took the relaxation's first steps, and DFT finished it. No distortion of lower symmetry was looked for, except any that an order of spins or orbitals brings, so the crystal may be unstable against one.", "The hull is built from a list of measured and predicted phases of these elements, in the same method. Most of those were relaxed by a learned potential and then loosely by DFT, which in a few left the potential's cell as it was.", "In our tests the cohesive energies of 22 transition metals missed by 0.4 eV per atom on average, and a compound carries its elements' errors in proportion.", "The formation energy is relative to bcc Rb, hcp Cd, hcp Sc (ferromagnetic in r²SCAN+rVV10, unlike the real metal; the moments lower that metal by about 40 meV per Sc atom) and Cl₂ molecules.", "Our list of phases has no other structure of this formula, so none was compared.", "The gap of a halide in r²SCAN+rVV10 is typically 25 to 35% too narrow, by our tests."], "structure": {"cell": {"a": 6.667, "c": 14.105}, "sites": [["Rb", "2b", 0, 0, 0], ["Cd", "2c", "1/3", "2/3", 0.25], ["Sc", "2d", "2/3", "1/3", 0.25], ["Cl", "12i", 0.0148, 0.3805, 0.6463]], "relaxed_in": "r²SCAN+rVV10", "before_relaxation": {"source": "a calculated one from the Alexandria database", "space_group": "P-31c", "cell": {"a": 6.796, "c": 14.493}, "sites": [["Rb", "2b", 0, 0, 0], ["Cd", "2c", "1/3", "2/3", 0.25], ["Sc", "2d", "2/3", "1/3", 0.25], ["Cl", "12i", 0.0168, 0.3857, 0.6484]]}}, "values": {"formation_energy_eV_per_atom": -2.117, "energy_above_hull_meV_per_atom": 25, "cohesive_energy_eV_per_atom": 3.7, "band_gap_eV": 4.2, "gap_is_direct": true, "least_direct_gap_eV": 4.2, "density_g_per_cm3": 2.79, "volume_Å3_per_atom": 30.16, "magnetic_order": "none", "dimensions_of_bonding": 3, "is_polar": false, "nearest_neighbours_Å": {"Sc–Cl": 2.5, "Cd–Cl": 2.63, "Rb–Cl": 3.23}, "neighbours": {"Rb": "6 Cl at 3.23 Å [RbCl₆ octahedron, angles 84 to 96°]", "Cd": "6 Cl at 2.63 Å [CdCl₆ octahedron, angles 80 to 97°]", "Sc": "6 Cl at 2.50 Å [ScCl₆ octahedron, angles 85 to 97°]", "Cl": "1 Sc at 2.50 Å, 1 Cd at 2.63 Å (Sc–Cl–Cd 97°) and 1 Rb at 3.23 Å"}, "shortest_distances_of_other_pairs_Å": {"Cd–Sc": 3.85}, "lowest_mixture_of_other_formulas": [{"formula": "Rb3Sc2Cl9", "space_group": "R-3c", "share_of_atoms": 0.518, "formation_energy_eV_per_atom": -2.495, "structure_is_by_analogy": true}, {"formula": "CdCl2", "space_group": "R-3m", "share_of_atoms": 0.333, "formation_energy_eV_per_atom": -1.429, "structure_is_from": "the Materials Project"}, {"formula": "ScCl3", "space_group": "R-3", "share_of_atoms": 0.148, "formation_energy_eV_per_atom": -2.51, "structure_is_from": "the Materials Project"}], "energy_above_that_mixture_meV_per_atom": 25}, "notes_on_the_results": {"notes": ["Through its 6 Cl, Cd shares edges with 3 Sc. Through its 6 Cl, Sc shares edges with 3 Cd. That count leaves out Rb.", "No moments survive from a start with parallel spins.", "The band gap is direct, at Γ."], "on_the_method": {"known_error": "On compounds with a large volume per atom in our tests, it missed measured formation enthalpies by 0.06 eV per atom and volumes by 1.7% on average. Its competing phases and elements may have used any of our builds. Put on one zero, their energies agreed within 0.13 meV per atom in nine of ten, but about one magnetic run in fifty ended in another state."}}, "run_times": {"relaxation_and_ground_state": ["The learned potential PET-MAD, first guess at the structure, which DFT may not use (18 atoms): 14 s on 4 vCPUs (AMD EPYC).", "r²SCAN+rVV10 single point, 2 runs (18 atoms): 27 s (32 k-points, spin-polarised) and 29 s (75 k-points) on 4 vCPUs (Intel Xeon).", "r²SCAN+rVV10 relaxation (18 atoms, 32 k-points, 7 steps): 16 s on 16 vCPUs (Intel Xeon).", "r²SCAN+rVV10 single point with band energies (18 atoms, 32 k-points, bands at 28 k-points): 12 s on 16 vCPUs (Intel Xeon).", "r²SCAN+rVV10 single point with band energies (18 atoms, 32 k-points, bands at 3 k-points): 23 s on 4 vCPUs (Intel Xeon).", "Together these used 14 vCPU-minutes."]}}